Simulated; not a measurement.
{"formula": "MnInF3", "space_group": "P-1", "property": "magnetic ground state among collinear orders", "method": {"name": "r²SCAN+U+rVV10 (U = 1.7 eV on Mn)", "program": "dft", "known_error": "On oxides and halides with a U in our tests, it told rightly whether a magnet has a net moment or is an antiferromagnet in 158 of 184, missed measured ordered moments by 0.3 μB on average, and gave an order to 10 of 11 that really have none. Its competing phases and elements may have used one too. Put on one zero, their energies agreed within 0.13 meV per atom in nine of ten, but about one magnetic run in fifty ended in another state."}, "notes": ["The moments are spins alone, and a site's is that within a sphere whose radius is about 0.4 of its atom's shortest bond.", "A label such as F1 counts that element's sites, in the structure's order.", "In our tests on five chlorides and bromides, the gap in r²SCAN with a U was up to 1.5 eV too narrow. We have tested no fluoride, whose gap may be several eV too narrow."], "caution": "Some of these results are doubtful; see the notes after them.", "values": {"magnetic_order": "antiferromagnetic", "kind_of_order_is_decided_in_this_method": true, "net_moment_μB_per_formula_unit": 0.0, "site_moments_μB": {"Mn": [4.22, -4.22], "F1": [0.05, -0.05]}, "list_of_orders_from_another_structure_or_filling": [{"order": "the ground state's order (spins opposed in 1/3 of the Mn–Mn pairs at 3.36 Å, all at 4.27 Å and all at 6.04 Å)", "energy_meV_per_magnetic_atom": -5.8}, {"order": "spins opposed in 1/3 of the Mn–Mn pairs at 3.36 Å, all at 4.27 Å and none at 6.04 Å", "energy_meV_per_magnetic_atom": -5.8}, {"order": "spins opposed in 1/3 of the Mn–Mn pairs at 3.36 Å, none at 4.27 Å and none at 6.04 Å", "energy_meV_per_magnetic_atom": -2.1}, {"order": "spins opposed in all of the Mn–Mn pairs at 3.36 Å, none at 4.27 Å and all at 6.04 Å", "energy_meV_per_magnetic_atom": -0.4}, {"order": "parallel spins", "energy_meV_per_magnetic_atom": 0}]}, "structure": {"cell": {"a": 4.272, "b": 5.878, "c": 6.909, "alpha": 98.72, "beta": 92.99, "gamma": 109.55}, "sites": [["Mn", "2i", 0.1203, 0.2687, 0.4209], ["In", "2i", 0.3852, 0.7628, 0.1047], ["F", "2i", 0.0489, 0.893, 0.3295], ["F", "2i", 0.0711, 0.3636, 0.146], ["F", "2i", 0.3416, 0.6496, 0.554]], "relaxed_in": "r²SCAN+U+rVV10 (U = 1.7 eV on Mn)", "starting_structure": "a calculated one from the Alexandria database"}, "ground_state": {"method": "r²SCAN+U+rVV10", "program": "dft", "energy_above_hull_meV_per_atom": 88}, "notes_on_the_results": {"notes": ["By their coarse meshes of k-points, the list's energies can be several meV off.", "The runs in the list of orders had another structure, spin state or filling of the orbitals than the ground state, so their energies don't measure the coupling of its spins.", "The crystal's relaxation began in space group C2/m with 10 atoms in the primitive cell, and didn't keep that symmetry.", "Another structure of this formula, one from the Materials Project in space group R3m, lies 33 meV per atom below the crystal.", "Spins are parallel out to 3.35 Å, and opposed in all of the Mn–Mn pairs at 3.45 Å and in all at 4.27 Å. The spins form alternating (101) layers, 3.3 Å apart. The pairs that F bridges at over 140° are Mn–F–Mn at 4.27 Å (156°), all opposed.", "This is the lowest state found from 24 collinear starts. The list's distances and energies, per Mn, are from rougher runs with fewer k-points, on one structure from earlier in the search, far from the final one. With the two compared states relaxed and with the full k-points, this state lies 6.4 meV per Mn below parallel spins. The list leaves out further states, from −0.1 up.", "Parallel spins gain 29 meV per Mn by a distortion that changes the crystal's symmetry, to which an opposed order led, and the comparison allows for that."]}}